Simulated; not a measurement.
{"formula": "FeTe3O7Br", "space_group": "P2_1/c", "property": "magnetic ground state among collinear orders", "method": {"name": "r²SCAN+U (U = 2.5 eV on Fe)", "program": "dft", "known_error": "On oxides and halides with a U in our tests, it told rightly whether a magnet has a net moment or is an antiferromagnet in 158 of 184, missed measured ordered moments by 0.3 μB on average, and gave an order to 10 of 11 that really have none. Its competing phases and elements may have used any of our builds. Put on one zero, their energies agreed within 0.13 meV per atom in nine of ten, but about one magnetic run in fifty ended in another state."}, "notes": ["The moments are spins alone, and a site's is that within a sphere whose radius is about 0.4 of its atom's shortest bond.", "A label such as O3 counts that element's sites, in the structure's order.", "The values with spin–orbit coupling rest on a further run, with no atom moved and the spins started along c. All the others leave it out.", "In our tests on oxides, the gap in r²SCAN with a U missed measured ones by 0.5 eV on average, and was about as often too wide as too narrow."], "caution": "Some of these results are doubtful; see the notes after them.", "structure": {"cell": {"a": 11.202, "b": 7.407, "c": 10.975, "beta": 109.83}, "sites": [["Fe", "4e", 0.1136, 0.1291, 0.0883], ["Te", "4e", 0.0965, 0.0096, 0.7668], ["Te", "4e", 0.2325, 0.0261, 0.4326], ["Te", "4e", 0.3659, 0.6016, 0.5722], ["Br", "4e", 0.4936, 0.2149, 0.622], ["O", "4e", 0.0384, 0.0103, 0.911], ["O", "4e", 0.0875, 0.6069, 0.834], ["O", "4e", 0.1278, 0.2394, 0.2607], ["O", "4e", 0.1465, 0.1427, 0.5298], ["O", "4e", 0.2624, 0.503, 0.6585], ["O", "4e", 0.2752, 0.5039, 0.4064], ["O", "4e", 0.2758, 0.6721, 0.0577]], "relaxed_in": "r²SCAN+U (U = 2.5 eV on Fe)", "starting_structure": "a calculated one from the Materials Project"}, "values": {"magnetic_order": "antiferromagnetic", "kind_of_order_is_decided_in_this_method": true, "net_moment_μB_per_formula_unit": 0.0, "site_moments_μB": {"Fe": [3.84, -3.84], "O3": [0.08, -0.08], "O4": [0.12, -0.12], "O5": [0.16, -0.16]}, "with_spin_orbit": {"sizes_of_spin_moments_μB": {"Fe": 3.83, "O": {"from": 0.0, "to": 0.16}}}, "without_it_on_the_same_k_points": {"sizes_of_spin_moments_μB": {"Fe": 3.84, "O": {"from": 0.0, "to": 0.16}}}, "list_of_orders": [{"order": "the ground state's order (spins opposed in all of the Fe–Fe pairs at 3.23 Å, none at 5.78 Å and all at 8.97 Å)", "energy_meV_per_magnetic_atom": -21}, {"order": "spins opposed in all of the Fe–Fe pairs at 3.23 Å, none at 5.78 Å and none at 8.97 Å", "energy_meV_per_magnetic_atom": -21}, {"order": "spins opposed in all of the Fe–Fe pairs at 3.23 Å, half at 5.78 Å and half at 8.97 Å", "energy_meV_per_magnetic_atom": -21}, {"order": "spins opposed in all of the Fe–Fe pairs at 3.23 Å, all at 5.78 Å and none at 8.97 Å", "energy_meV_per_magnetic_atom": -20}, {"order": "parallel spins", "energy_meV_per_magnetic_atom": 0}]}, "ground_state": {"method": "r²SCAN+U", "program": "dft", "energy_above_hull_meV_per_atom": 0}, "notes_on_the_results": {"notes": ["By their coarse meshes of k-points, the list's energies can be several meV off.", "Spins are opposed in all of the Fe–Fe pairs at 3.25 Å. The spins form alternating (100) layers, 2.4 to 8.1 Å apart.", "This is the lowest state found from 12 collinear starts. The list's distances and energies, per Fe, are from rougher runs with fewer k-points, on the structure relaxed from parallel spins. With the two compared states relaxed and with the full k-points, this state lies 22 meV per Fe below parallel spins. The list leaves out further states, from −20 up."]}}